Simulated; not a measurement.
{"formula": "VMnCoRu", "space_group": "F-43m", "property": "Mössbauer parameters", "of": {"nucleus": "99Ru"}, "method": {"name": "r²SCAN", "program": "dft", "known_error": "In our tests its isomer shifts missed 11 measured ones by 0.06 mm/s on average, of a range of 1.9."}, "notes": ["The parameters are for atoms at rest. Velocities are for the γ ray of 89.4 keV.", "The hyperfine field rests on the calculated magnetic order, leaves out its orbital and dipolar parts, which can be as large, and isn't given as a value. In our tests on two oxides, with parallel spins, it was 0.9 and 2.9 times the measured one.", "The isomer shift is against Ru metal, from the density at the nucleus by a straight line that is fitted to the measured shifts of 11 sites. Four of those are complex ions, which we calculated in salts of our own choice.", "The remaining notes are on the crystal's structure and ground state.", "r²SCAN puts the magnetic metals Cr, Fe and Co too low in energy beside many of their compounds, so one that has been made can seem unstable, most of all where that element is among its competing phases.", "r²SCAN can give a metal moments that are too large, or that the real one lacks, and can choose the wrong order."], "structure": {"cell": {"a": 5.888}, "sites": [["V", "4a", 0, 0, 0], ["Mn", "4b", 0.5, 0.5, 0.5], ["Co", "4c", 0.25, 0.25, 0.25], ["Ru", "4d", 0.75, 0.75, 0.75]], "relaxed_in": "r²SCAN", "starting_structure": "a calculated one from the Alexandria database"}, "values": {"sites": {"Ru": {"isomer_shift_mm_per_s": 0.09, "quadrupole_coupling_mm_per_s": 0, "contact_hyperfine_field_T": null}}}, "ground_state": {"method": "r²SCAN", "program": "dft", "energy_above_hull_meV_per_atom": 52, "magnetic_order": "ferromagnetic"}, "notes_on_the_results": {"notes": ["At Ru the calculation gives a contact hyperfine field of −31.2 T, counted as positive along the crystal's net spin moment.", "By Löwdin's projections, Ru's d orbitals hold 7.49 electrons. These counts move charge from anions to cations, so they compare only between sites with like neighbours, and to about 0.03 electron."]}, "run_times": {"this_property": ["r²SCAN single point with electric field gradients (4 atoms, 27×27×27 k-mesh, spin-polarised): 70 s on 16 vCPUs (AMD EPYC).", "r²SCAN single point with electric field gradients (4 atoms, 20×20×20 k-mesh, spin-polarised): 1.7 min on 4 vCPUs (AMD EPYC).", "r²SCAN single point (4 atoms, 16×16×16 k-mesh, spin-polarised): 70 s on 4 vCPUs (AMD EPYC).", "Together these used 30 vCPU-minutes."]}}